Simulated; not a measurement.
{"formula": "Cs2Rb5O2Cl3", "space_group": "I4/mmm", "property": "relaxed structure and formation energy", "method": {"name": "r²SCAN+rVV10", "program": "dft"}, "notes": ["A learned potential took the relaxation's first steps, and DFT finished it. No distortion of lower symmetry was looked for, except any that an order of spins or orbitals brings, so the crystal may be unstable against one.", "The hull is built from a list of measured and predicted phases of these elements, in the same method. Most of those were relaxed by a learned potential and then loosely by DFT, which in a few left the potential's cell as it was.", "A label such as Rb1 counts that element's sites, in the structure's order.", "The formation energy is relative to bcc Cs, bcc Rb, O₂ molecules and Cl₂ molecules.", "Our list of phases has no other structure of this formula, so none was compared."], "caution": "Some of these results are doubtful; see the notes after them.", "structure": {"cell": {"a": 5.377, "c": 27.59}, "sites": [["Cs", "4e", 0, 0, 0.1956], ["Rb", "2a", 0, 0, 0], ["Rb", "8g", 0, 0.5, 0.094], ["O", "4e", 0, 0, 0.0992], ["Cl", "2b", 0, 0, 0.5], ["Cl", "4e", 0, 0, 0.3276]], "relaxed_in": "r²SCAN+rVV10", "before_relaxation": {"source": "a calculated one from the Alexandria database", "space_group": "I4/mmm", "cell": {"a": 5.521, "c": 28.525}, "sites": [["Cs", "4e", 0, 0, 0.1943], ["Rb", "2a", 0, 0, 0], ["Rb", "8g", 0, 0.5, 0.0955], ["O", "4e", 0, 0, 0.0988], ["Cl", "2b", 0, 0, 0.5], ["Cl", "4e", 0, 0, 0.3254]]}}, "values": {"formation_energy_eV_per_atom": -1.698, "energy_above_hull_meV_per_atom": 36, "cohesive_energy_eV_per_atom": 2.98, "band_gap_eV": 1.09, "gap_is_direct": true, "least_direct_gap_eV": 1.09, "density_g_per_cm3": 3.46, "volume_Å3_per_atom": 33.24, "magnetic_order": "none", "dimensions_of_bonding": 3, "is_polar": false, "nearest_neighbours_Å": {"Cs–O": 2.66, "Rb–O": 2.69, "Rb–Cl": 3.45}, "neighbours": {"Cs": "1 O at 2.66 Å and 5 Cl (1 at 3.64 and 4 at 3.86 Å) [CsOCl₅ octahedron, uneven bonds, angles 80 to 100°]", "Rb1": "2 O at 2.74 Å (180° apart), 8 Rb at 3.74 Å and 4 Cl at 3.80 Å [RbO₂Cl₄ octahedron, uneven bonds]", "Rb2": "2 O at 2.69 Å (174° apart), 4 Cl (2 at 3.45 and 2 at 3.74 Å) and 6 Rb (2 at 3.74 and 4 at 3.80 Å) [RbO₂Cl₄ octahedron, uneven bonds, angles 83 to 102°]", "O": "1 Cs at 2.66 Å and 5 Rb (4 at 2.69 and 1 at 2.74 Å)", "Cl1": "12 Rb (8 at 3.74 and 4 at 3.80 Å)", "Cl2": "4 Rb at 3.45 Å and 5 Cs (1 at 3.64 and 4 at 3.86 Å)"}, "shortest_distances_of_other_pairs_Å": {"Cs–Rb": 3.88}, "lowest_mixture_of_other_formulas": [{"formula": "Rb3OCl", "space_group": "Pnma", "share_of_atoms": 0.417, "formation_energy_eV_per_atom": -1.596, "structure_is_from": "the Materials Project"}, {"formula": "Rb6OCl4", "space_group": "R-3c", "share_of_atoms": 0.306, "formation_energy_eV_per_atom": -1.976, "structure_is_from": "the Materials Project"}, {"formula": "Cs3OCl", "space_group": "Pnma", "share_of_atoms": 0.278, "formation_energy_eV_per_atom": -1.672, "structure_is_from": "the Materials Project"}], "energy_above_that_mixture_meV_per_atom": 36}, "notes_on_the_results": {"notes": ["No moments survive from a start with parallel spins.", "The band gap is direct, at Γ.", "At its size, the gap in r²SCAN+rVV10 is typically 20 to 40% too narrow, by our tests, and can be under half the real one."], "on_the_method": {"known_error": "On compounds with a large volume per atom in our tests, it missed measured formation enthalpies by 0.06 eV per atom and volumes by 1.7% on average. Its competing phases and elements may have used any of our builds. Put on one zero, their energies agreed within 0.13 meV per atom in nine of ten, but about one magnetic run in fifty ended in another state."}}, "run_times": {"relaxation_and_ground_state": ["The learned potential PET-MAD, first guess at the structure, which DFT may not use (12 atoms): 11 s on 4 vCPUs (Intel Xeon).", "r²SCAN+rVV10 single point (12 atoms, 25 k-points, spin-polarised): 12 s on 4 vCPUs (Intel Xeon).", "r²SCAN+rVV10 relaxation (12 atoms, 25 k-points, 8 steps): 26 s on 4 vCPUs (Intel Xeon).", "r²SCAN+rVV10 relaxation (12 atoms, 100 k-points, 2 steps): 9 s on 16 vCPUs (Intel Xeon).", "r²SCAN+rVV10 single point with band energies, 4 runs (12 atoms, 25 k-points): from 11 s (bands at 4 k-points) to 17 s (bands at 29 k-points) on 4 vCPUs (Intel Xeon), summing to 52 s.", "Together these used 9.1 vCPU-minutes."]}}